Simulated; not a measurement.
{"formula": "C20H6F10N2", "space_group": "P-1", "property": "effective masses", "method": {"name": "r²SCAN+rVV10 without spin–orbit coupling or phonons, as the bare bands' conductivity masses, averaged over each edge's carriers at 300 K", "program": "The DFT code and BoltzTraP2 26.3.1"}, "notes": ["A carrier's mass is the harmonic mean over directions.", "The distance to the next band is the least at one k-point, among the states within 0.1 eV of the edge.", "Values are capped at 50 mₑ. A heavier mass is only rough, and the interpolation's noise can make it far too light.", "Coordinates of k are in the reciprocal axes of the conventional cell."], "caution": "Some of these results are doubtful; see the notes after them.", "structure": {"cell": {"a": 5.735, "b": 7.78, "c": 9.871, "alpha": 111.59, "beta": 99.53, "gamma": 96.3}, "sites": [["C", "2i", 0.0423, 0.3582, 0.2042], ["C", "2i", 0.1847, 0.6939, 0.2379], ["C", "2i", 0.2238, 0.5277, 0.255], ["C", "2i", 0.2661, 0.0061, 0.9368], ["C", "2i", 0.3221, 0.8357, 0.9388], ["C", "2i", 0.3644, 0.8513, 0.2906], ["C", "2i", 0.3613, 0.3138, 0.6193], ["C", "2i", 0.4062, 0.1527, 0.6401], ["C", "2i", 0.442, 0.1665, 0.9962], ["C", "2i", 0.4557, 0.5312, 0.3291], ["H", "2i", 0.091, 0.2541, 0.2483], ["H", "2i", 0.085, 0.0143, 0.8904], ["H", "2i", 0.401, 0.2986, 0.9944], ["N", "2i", 0.1588, 0.6663, 0.886], ["F", "2i", 0.0314, 0.2901, 0.8243], ["F", "2i", 0.1442, 0.3181, 0.5492], ["F", "2i", 0.2322, 0.0031, 0.5932], ["F", "2i", 0.3169, 1.0097, 0.2786], ["F", "2i", 0.4927, 0.6204, 0.6479]], "relaxed_in": "r²SCAN+rVV10", "starting_structure": "a measured one from the Crystallography Open Database"}, "values": {"electron_mass_mₑ": 1.3, "electron_masses_by_direction_mₑ": {"at 26° from the normal to the bc plane": 0.64, "at 14° from [1−10]": 1.7, "at 14° from the normal to the ab plane": 12}, "electron_density_of_states_mass_mₑ": 2.4, "effective_density_of_conduction_states_at_300_K_per_cm3": 9.6e+19, "conduction_bottom_at": "zone-boundary point k = (0.5, 0, −0.5)", "distance_to_the_next_conduction_band_eV": 0.86, "hole_mass_mₑ": 5.1, "hole_masses_by_direction_mₑ": {"at 24° from [110]": 2.0, "at 5° from c": 14, "at 20° from [1−10]": "over 50"}, "hole_density_of_states_mass_mₑ": 6.9, "effective_density_of_valence_states_at_300_K_per_cm3": 4.5e+20, "valence_top_at": "zone-boundary point k = (0.5, −0.5, 0.5)", "distance_to_the_next_valence_band_eV": 0.59}, "ground_state": {"method": "r²SCAN+rVV10", "program": "dft", "energy_above_hull_meV_per_atom": 364, "magnetic_order": "none"}, "notes_on_the_results": {"notes": ["Holes, whose edge lies at the zone-boundary point k = (0.5, −0.5, 0.5): 2.00 mₑ at 24° from [110], 14.1 at 5° from c and 73 at 20° from [1−10], with a harmonic mean of 5.14. Their density-of-states mass, with all bands and valleys, is 6.85 mₑ. At the edge's own wavevector, the next band lies 0.82 eV lower. Among the states within 0.1 eV of the edge, that vertical distance falls to about 0.59 eV.", "The remaining notes are on the crystal's structure and ground state.", "Its volume ends 8% smaller than in the measured structure from which it began. The calculation leaves out thermal and zero-point expansion.", "In our tests on crystals of molecules, so narrow a gap in r²SCAN+rVV10 was typically 25 to 40% narrower than HSE06's, which may itself be too narrow."], "on_the_method": {"known_error": "We have no test on crystals of molecules or on bands as narrow as its holes', whose masses depend strongly on the functional, and whose real carriers often hop as small polarons."}}, "run_times": {"this_property": ["r²SCAN+rVV10 single point with band energies, 5 runs (38 atoms, 30 k-points): from 12 s (bands at 71 k-points) to 28 s (bands at 320 k-points) on 16 vCPUs, summing to 1.8 min.", "BoltzTraP2, band interpolation and Boltzmann transport (38 atoms, 2 bands, 595 irreducible k-points): 4 s on 4 vCPUs (AMD EPYC).", "Together these used 29 vCPU-minutes."]}}